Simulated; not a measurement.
{"formula": "Ge5Te4Se", "space_group": "I4/mmm", "property": "spin–orbit splittings at the band edges", "method": {"name": "r²SCAN with spin–orbit coupling", "program": "dft", "known_error": "In our tests on 11 semiconductors with no atom heavier than tellurium, r²SCAN's split-off energies were typically 5% under the measured ones (in Carrier and Wei, arXiv:cond-mat/0403409), while its gaps are usually too narrow, and its spin splittings have had only one test against measurement (Sakano et al., arXiv:1205.3005)."}, "notes": ["The bands, and so the gap, were made self-consistent with spin–orbit coupling, with no atom moved."], "caution": "The crystal's structure or ground state is in some doubt; see the notes after the results.", "values": {"r²SCAN_gap_without_the_coupling_eV": 0.08, "r²SCAN_gap_with_the_coupling_eV": 0.0}, "structure": {"cell": {"a": 4.158, "c": 29.33}, "sites": [["Ge", "2a", 0, 0, 0], ["Ge", "4e", 0, 0, 0.2013], ["Ge", "4e", 0, 0, 0.4046], ["Te", "4e", 0, 0, 0.0994], ["Te", "4e", 0, 0, 0.3012], ["Se", "2b", 0, 0, 0.5]], "relaxed_in": "r²SCAN+rVV10", "starting_structure": "a calculated one from the Materials Project"}, "ground_state": {"method": "r²SCAN+rVV10", "program": "dft", "energy_above_hull_meV_per_atom": 70, "magnetic_order": "none"}, "notes_on_the_results": {"notes": ["With the coupling any gap is under 0.05 eV in this functional, so there are no band edges to tell of.", "HSE06 with the coupling keeps a gap, of 0.21 eV.", "The remaining notes are on the crystal's structure and ground state.", "In r²SCAN+rVV10, a gap as narrow as this crystal's is often half the real one, or less."]}, "run_times": {"this_property": ["r²SCAN single point, 2 runs (10 atoms): 9 s (243 k-points) and 10 s (49 k-points) on 4 vCPUs (AMD EPYC).", "r²SCAN single point with band energies, 4 runs (10 atoms, 128 k-points): from 8 s (bands at 8 k-points) to 30 s (bands at 40 k-points) on 4 vCPUs (AMD EPYC), summing to 64 s.", "r²SCAN+SOC single point with band energies (10 atoms, 81 k-points, with a search for the band edges over many further k-points): 3.1 min on 16 vCPUs (AMD EPYC).", "Together these used 55 vCPU-minutes."]}}